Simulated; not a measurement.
{"formula": "SiPN3", "space_group": "Cc", "property": "spontaneous polarisation and its reversal", "method": {"name": "r²SCAN, by the Berry phase along a path from a relaxed non-polar structure, at 0 K", "program": "The DFT code, with our own scripts for that structure, the path, the branch and the barrier", "known_error": "No measurement tests this route's polarisation, but those of 22 ferroelectric phases were typically 28% from the measured ones in our tests."}, "notes": ["The polarisation by this route is the change from the reference, a non-polar structure halfway to the reversed crystal, on the one branch that the Berry phase follows over 7 points of a path from there to the crystal, which are interpolated and not relaxed. It is the charge that this route carries, and one that moves other atoms, or turns whole molecules, can give another size or the opposite sign.", "The components add as vectors along the cell's oblique axes, and so aren't projections.", "The reference was relaxed with its symmetry held, and is given with its own axes, origin and order of sites.", "The shifts of the crystal's sites run from the reference to the crystal, and are measured from the mean of the N atoms.", "The reference is the top of the path. Another route could be easier.", "The ideal field comes from the path's steepest slope of the energy against the polarisation, with the whole crystal turning over at once. Real crystals switch at far lower fields, by moving the walls between domains, if they don't break down first.", "Of six far references that were found, DFT was given only the two that a learned potential, PET-OMat, chose after relaxing each itself. No value here is the potential's.", "References were sought only in the crystal's primitive cell. An antipolar order that needs a larger cell wasn't tried, and could lie far lower, even below the crystal.", "The remaining notes are on the crystal's structure and ground state.", "The gap in r²SCAN is typically 20 to 30% too narrow, by our tests."], "caution": "Some of these results are doubtful; see the notes after them.", "structure": {"cell": {"a": 5.249, "b": 9.133, "c": 9.361, "beta": 90.18}, "sites": [["Si", "4a", 0, 0.1593, 0], ["Si", "4a", 0.1761, 0.3388, 0.2485], ["P", "4a", 0.0059, 0.1713, 0.4949], ["P", "4a", 0.1845, 0.331, 0.7462], ["N", "4a", 0.0749, 0.011, 0.4651], ["N", "4a", 0.1056, 0.4897, 0.7161], ["N", "4a", 0.2097, 0.2894, 0.4254], ["N", "4a", 0.222, 0.279, 0.919], ["N", "4a", 0.4612, 0.2844, 0.6749], ["N", "4a", 0.4698, 0.2848, 0.1693]], "relaxed_in": "r²SCAN", "starting_structure": "a calculated one from the Alexandria database"}, "values": {"spontaneous_polarisation_μC_per_cm2": null, "switching_barrier_upper_bound_meV_per_atom": 411, "polar_well_depth_upper_bound_meV_per_atom": null, "ideal_switching_field_upper_bound_MV_per_cm": 102, "polarisation_by_this_route_μC_per_cm2": 141, "its_components_along_the_axes_μC_per_cm2": {"a": 2.1, "c": 141}, "quanta_between_branches_μC_per_cm2": {"a": 37.5, "c": 66.8}, "shifts_along_the_polarisation_Å": {"Si1": 0.57, "Si2": 0.6, "P1": 0.46, "P2": 0.65, "N1": 0.35, "N2": 0.19, "N3": 0.17, "N4": -0.54, "N5": 0.26, "N6": -0.43}, "reference_band_gap_eV": 2.6, "reference_energy_above_the_crystal_meV_per_atom": 411, "reference_structure": {"space_group": "C2/c", "cell": {"a": 5.364, "b": 9.218, "c": 9.098, "beta": 90.26}, "sites": [["Si", "8f", 0.1644, 0.1782, 0.3771], ["P", "8f", 0.1727, 0.1498, 0.8845], ["N", "8f", 0.1116, 0.191, 0.5851], ["N", "8f", 0.1578, 0.2128, 0.1539], ["N", "8f", 0.2396, 0.4955, 0.634]]}}, "ground_state": {"method": "r²SCAN", "program": "dft", "energy_above_hull_meV_per_atom": 17, "magnetic_order": "none"}, "notes_on_the_results": {"notes": ["The polarisation is given as this route's and not as the crystal's, since the route breaks covalent bonds of P, and so doesn't show that a field could reverse the crystal.", "The path has a gap at every point that was calculated.", "The reference lies so high that it says little of how firmly the crystal is polar, and no depth is given for the polar well.", "The search went on to far references, which take a large shear, or a shift of over 1.2 Å for some atom or 0.56 Å as a root mean square. Their paths' values are printed only for comparison, since a real crystal may well not switch by so long a route.", "A far one, in space group P-1, lies 56.8 meV per atom above the crystal. Its unrelaxed path's barrier is 1203 meV per atom, and it carries 160 μC/cm².", "A far one, in space group C2/c, lies 1202 meV per atom above the crystal. It gives no polarisation, since it has no gap, or one under 0.15 eV, in r²SCAN (whose gaps are usually too narrow).", "The remaining notes are on the crystal's structure and ground state.", "Another structure of this formula, one from the Materials Project in space group P2_1, lies 8 meV per atom below the crystal."]}, "run_times": {"this_property": ["r²SCAN relaxation, 6 runs (20 atoms): from 8 s (40 k-points, 2 steps) to 21 s (180 k-points, 6 steps) on 16 vCPUs (AMD EPYC), summing to 81 s.", "r²SCAN single point, 2 runs (20 atoms): 6 s (180 k-points) and 9 s (168 k-points) on 16 vCPUs (AMD EPYC).", "r²SCAN single point with band energies, 4 runs (20 atoms): from 5 s (48 k-points, bands at 34 k-points) to 10 s (40 k-points, bands at 155 k-points) on 16 vCPUs (AMD EPYC), summing to 28 s.", "r²SCAN single point with band energies (20 atoms, 48 k-points, bands at 16 k-points): 26 s on 4 vCPUs (Intel Xeon).", "r²SCAN single point with Berry-phase polarisation, 7 runs (20 atoms, 75 k-points): 14 to 26 s each on 4 vCPUs (Intel Xeon), summing to 2.5 min.", "r²SCAN single point with Berry-phase polarisation, 10 runs (20 atoms, 75 k-points): 5 to 15 s each on 16 vCPUs, summing to 77 s.", "The learned potential PET-OMat, screening of polarisation-switching paths (20 atoms, 6 paths): 28 s on 4 vCPUs (Intel Xeon).", "Together these used 67 vCPU-minutes."]}}